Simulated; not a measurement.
{"formula": "NbVAu", "space_group": "P-1", "property": "Bader charges", "method": {"name": "r²SCAN, with Bader's analysis of the density", "program": "our DFT code", "known_error": "In our tests on over 100 crystals, our DFT code's and VASP's mean charges of an element differed by 0.01 e in the median, and by about 0.3 e at most, in perchlorates, where our DFT code's match a calculation with all the electrons."}, "notes": ["A Bader charge is not an oxidation state: in a salt it's usually smaller, and in an alloy it also counts how the atoms share the space.", "Our own script averages the atoms' charges, and gives any maximum of the density on a bond between two like atoms of a non-metal or metalloid to those atoms.", "Electrons between the atoms, as in an electride, count as an atom's unless the density has a maximum there.", "The values leave out spin–orbit coupling."], "caution": "The crystal's structure or ground state is in some doubt; see the notes after the results.", "values": {"mean_charges_e": {"Nb": 0.38, "V": 0.47, "Au": -0.85}, "mean_basin_volumes_Å3": {"Nb": 16.4, "V": 12.9, "Au": 19.9}}, "structure": {"cell": {"a": 2.732, "b": 5.546, "c": 6.861, "alpha": 98.37, "beta": 99.89, "gamma": 102.46}, "sites": [["Nb", "2i", 0.1806, 0.0903, 0.3344], ["V", "2i", 0.1524, 0.5845, 0.3468], ["Au", "2i", 0.4519, 0.7426, 0.0082]], "relaxed_in": "r²SCAN", "starting_structure": "a calculated one from the Alexandria database"}, "ground_state": {"method": "r²SCAN", "program": "our DFT code", "energy_above_hull_meV_per_atom": 87, "magnetic_order": "antiferromagnetic"}, "notes_on_the_results": {"notes": ["The remaining notes are on the crystal's structure and ground state.", "Only some starts reach its moments, and DFT often gives such a metal moments that the real one lacks, so this one's may not be real."]}, "run_times": {"this_property": ["Our DFT code, r²SCAN single point with Bader charges (12 atoms, 504 k-points, spin-polarised): 1.9 min on 16 vCPUs (Intel Xeon)."]}}